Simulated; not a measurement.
{"formula": "KICl2", "space_group": "P2_1/c", "property": "spin–orbit splittings at the band edges", "method": {"name": "r²SCAN with spin–orbit coupling", "program": "dft", "known_error": "In our tests on 11 semiconductors with no atom heavier than tellurium, r²SCAN's split-off energies were typically 5% under the measured ones (in Carrier and Wei, arXiv:cond-mat/0403409), while its gaps are usually too narrow, and its spin splittings have had only one test against measurement (Sakano et al., arXiv:1205.3005)."}, "notes": ["The bands, and so the gap, were made self-consistent with spin–orbit coupling, with no atom moved.", "The crystal has an inversion, which with time reversal keeps every level twofold, so no band's spins are split.", "Coordinates of k are in the reciprocal axes of the conventional cell.", "The remaining notes are on the crystal's structure and ground state.", "The gap of a halide in r²SCAN+rVV10 is typically 25 to 35% too narrow, by our tests.", "With spin–orbit coupling a gap in r²SCAN+rVV10 is usually too narrow, so it needn't be nearer the real one than the gap without."], "caution": "The crystal's structure or ground state is in some doubt; see the notes after the results.", "structure": {"cell": {"a": 8.359, "b": 10.694, "c": 12.018, "beta": 107.04}, "sites": [["K", "4e", 0.0293, 0.1947, 0.4085], ["K", "4e", 0.4574, 0.066, 0.1899], ["I", "4e", 0.137, 0.5158, 0.3857], ["I", "4e", 0.2842, 0.5926, 0.9182], ["Cl", "4e", 0.0982, 0.1787, 0.1618], ["Cl", "4e", 0.2438, 0.0169, 0.5975], ["Cl", "4e", 0.3162, 0.6947, 0.7321], ["Cl", "4e", 0.3701, 0.1504, 0.9297]], "relaxed_in": "r²SCAN+rVV10", "starting_structure": "a calculated one from the Materials Project"}, "values": {"r²SCAN_gap_without_the_coupling_eV": 2.63, "r²SCAN_gap_with_the_coupling_eV": 2.5, "valence_top_at": "zone-boundary point k = (0.5, 0.5, −0.5)", "conduction_bottom_at": "near k = (0.25, 0, −0.5)", "valence_spin_splitting_meV": 0, "valence_spin_splitting_coefficient_α_eV_Å": 0, "conduction_spin_splitting_meV": 0, "conduction_spin_splitting_coefficient_α_eV_Å": 0}, "ground_state": {"method": "r²SCAN+rVV10", "program": "dft", "energy_above_hull_meV_per_atom": 0, "magnetic_order": "none"}, "notes_on_the_results": {"notes": ["Without the coupling, neither edge is a threefold level that lies clear of the other bands, so no split-off energy is given.", "The remaining notes are on the crystal's structure and ground state.", "The ground state's band edges weren't searched for again with spin–orbit coupling, so its gap with that may be too wide."]}, "run_times": {"this_property": ["r²SCAN single point (32 atoms, 12 k-points): 22 s on 4 vCPUs (AMD EPYC).", "r²SCAN single point (32 atoms, 40 k-points): 16 s on 16 vCPUs (AMD EPYC).", "r²SCAN single point with band energies, 3 runs (32 atoms, 12 k-points): from 15 s (bands at 17 k-points) to 44 s (bands at 53 k-points) on 16 vCPUs (AMD EPYC), summing to 97 s.", "r²SCAN+SOC single point with band energies (32 atoms, 12 k-points, with a search for the band edges over many further k-points): 43 s on 16 vCPUs (AMD EPYC).", "Together these used 43 vCPU-minutes."]}}